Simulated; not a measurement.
{"formula": "Hf6MnSe2", "space_group": "P-62m", "property": "magnetic ordering temperature, exchange couplings and magnons", "method": {"name": "r²SCAN linear response, with a classical Monte Carlo", "program": "The DFT code and UppASD 6.0.2"}, "notes": ["The spins are turned slightly, with all the electrons free to relax, and the energy is mapped on E = −Σ J e·e over pairs of unit vectors, so a positive J favours parallel spins.", "The Curie–Weiss temperature is much rougher than an ordering temperature, and can have the wrong sign where couplings compete.", "A coupling's neighbours are the number of such pairs that an atom of its first site has, on average.", "The values leave out spin–orbit coupling.", "The remaining notes are on the crystal's structure and ground state.", "r²SCAN can give a metal moments that are too large, or that the real one lacks, and can choose the wrong order."], "caution": "Some of these results are doubtful; see the notes after them.", "values": {"curie_temperature_K": 303, "mean_field_temperature_K": 614, "curie_weiss_temperature_K": 614, "model_keeps_the_order": true, "magnon_bandwidth_meV": 279, "mean_spins_with_what_they_induce_μB": {"Mn": 2.04}, "chief_couplings": [{"pair": "Mn–Mn", "distance_Å": 3.54, "neighbours": 2, "J_meV": 65.4}, {"pair": "Mn–Mn", "distance_Å": 7.09, "neighbours": 2, "J_meV": 5.1}, {"pair": "Mn–Mn", "distance_Å": 7.44, "neighbours": 6, "J_meV": 1.5}]}, "structure": {"cell": {"a": 7.443, "c": 3.545}, "sites": [["Hf", "3f", 0.4117, 0, 0], ["Hf", "3g", 0.753, 0, 0.5], ["Mn", "1a", 0, 0, 0], ["Se", "2d", "1/3", "2/3", 0.5]], "relaxed_in": "r²SCAN", "starting_structure": "a calculated one from the Open Quantum Materials Database"}, "ground_state": {"method": "r²SCAN", "program": "dft", "energy_above_hull_meV_per_atom": 111, "magnetic_order": "ferromagnetic"}, "notes_on_the_results": {"notes": ["In this calculation it is a metal.", "All of one atom's couplings add up to: Mn +159 meV. The model fades them out between 12 and 24 Å, and each sum is of the faded ones, though the chief couplings are given whole.", "In the model this order is stable against every small turn, so no spiral, canting or other order lies lower.", "The magnons are from linear spin-wave theory without anisotropy, and the stiffness D of ħω = Dq² is 539 meV Å², the geometric mean of three principal values that run from 350 to 1300. That is an exchange stiffness A of 2.6 pJ/m. But the long waves depend too much on distant couplings for that to be given as a value. The higher magnons would be broadened by the electrons' spin flips.", "The response is on a k-mesh of 686 points, with a smearing of 0.1 eV.", "A metal's distant couplings converge slowly. In our test on 142 metals of up to 16 atoms, by the force theorem, a k-mesh 1.5 times as fine, with the couplings faded out by 36 Å, changed the mean-field temperature by a median 1%. It changed those stiffnesses and magnon speeds that we would give as values by a median 3%, and one in ten by over 14%, and it reversed the order's stability against small turns in 9 of the metals."]}, "run_times": {"this_property": ["r²SCAN single point (9 atoms, 128 k-points, spin-polarised, light settings): 10 s on 4 vCPUs (AMD EPYC).", "r²SCAN single point with exchange couplings (9 atoms, 686 k-points, spin-polarised): 4.9 min on 16 vCPUs (Intel Xeon).", "UppASD, classical Heisenberg Monte Carlo temperature scan with the model's ground state and spin waves (1 spin and 168 couplings per cell, supercells of some thousands of spins): 3.1 min on 2 vCPUs (AMD EPYC).", "Together these used 85 vCPU-minutes."]}}